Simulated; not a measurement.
{"formula": "MgIrSn3", "space_group": "C2/m", "property": "Bader charges", "method": {"name": "r²SCAN, with Bader's analysis of the density", "program": "our DFT code", "known_error": "In our tests on over 100 crystals, our DFT code's and VASP's mean charges of an element differed by 0.01 e in the median, and by about 0.3 e at most, in perchlorates, where our DFT code's match a calculation with all the electrons."}, "notes": ["Sites are numbered by element in the order of the structure's list, and are given only where an element's atoms differ by 0.05 e or more.", "A Bader charge is not an oxidation state: in a salt it's usually smaller, and in an alloy it also counts how the atoms share the space.", "Our own script averages the atoms' charges, and gives any maximum of the density on a bond between two like atoms of a non-metal or metalloid to those atoms.", "Electrons between the atoms, as in an electride, count as an atom's unless the density has a maximum there.", "The values leave out spin–orbit coupling.", "The remaining notes are on the crystal's structure and ground state.", "r²SCAN puts grey tin, the reference for Sn, about 0.1 eV per atom too far below white tin, the metal (against the real difference in Mehl et al., arXiv:2010.07168). So a metal's formation energy can be about 0.1 eV too high for each Sn atom, as our fit to measured intermetallics also finds, with a wide scatter. That changes its energy above the hull only where elemental Sn is a competing phase."], "values": {"mean_charges_e": {"Mg": 1.56, "Ir": -1.85, "Sn": 0.1}, "charges_of_unlike_sites_e": {"Sn1": 0.21, "Sn2": 0.04}, "mean_basin_volumes_Å3": {"Mg": 6.9, "Ir": 28.9, "Sn": 26.6}}, "structure": {"cell": {"a": 9.937, "b": 8.609, "c": 6.658, "beta": 125.71}, "sites": [["Mg", "4i", 0.0554, 0, 0.2509], ["Ir", "4i", 0.2655, 0, 0.1217], ["Sn", "4i", 0.4084, 0, 0.6377], ["Sn", "8j", 0.2014, 0.1977, 0.7466]], "relaxed_in": "r²SCAN", "starting_structure": "a calculated one from the Alexandria database"}, "ground_state": {"method": "r²SCAN", "program": "our DFT code", "energy_above_hull_meV_per_atom": 87, "magnetic_order": "none"}, "run_times": {"this_property": ["Our DFT code, r²SCAN single point with Bader charges (10 atoms, 360 k-points): 20 s on 16 vCPUs (AMD EPYC)."]}}